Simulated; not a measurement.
{"formula": "CaPdCuAl", "space_group": "R3m", "property": "orbital make-up of the electronic states", "method": {"name": "r²SCAN, with Löwdin's projections of the states", "program": "our DFT code", "known_error": "In our tests on 61 crystals, our DFT code and VASP agreed within 0.05 eV on a centre and 1 point on a share nine times in ten, but another choice of orbitals often changes a share by 10 to 60% of itself, and typically moves a centre by 0.1 eV, or by 0.3 for an early metal's d and 0.7 for a metal's p."}, "notes": ["Our DFT code projects the states on free atoms' orbitals, made orthogonal by Löwdin's method, and our own script averages over energy, so counts and shares are approximate.", "A shell's centre is the mean energy of the middle 80% of its filled states, over all its element's atoms, and its marks are the means around their 10% and 90% points. Its count includes its share of the bonds, so a formally empty shell has one too.", "Energies are from the Fermi level, and states are counted down to −12 eV, or −17 for Al 3p. A shell may have gaps between its marks, so its centre is a mean and needn't be a level. Weight in a distant band can pull a mark far out, and the centre too.", "Densities of states are of both spins, and are converged to about 5%, except beside narrow peaks and in dips. Those at the Fermi level are averaged over about 0.1 eV, so beside a steep edge they take in its tail.", "The rest of the states lies in shells that aren't named, such as most elements' outer s, or in no orbital, as between the atoms. Most metals' empty p shells aren't projected on, so their neighbours' counts and shares take in part of that weight.", "The empty d shell of Ca is projected on for the shares, and not for the counts.", "The d shell of Ca is wide enough to take in part of the neighbours' states, so its weight at the Fermi level can be too high."], "structure": {"cell": {"a": 4.305, "c": 14.929}, "sites": [["Ca", "3a", 0, 0, 0], ["Pd", "3a", 0, 0, 0.1956], ["Cu", "3a", 0, 0, 0.8066], ["Al", "3a", 0, 0, 0.5047]], "relaxed_in": "r²SCAN", "starting_structure": "a calculated one from the Alexandria database"}, "values": {"filled_shells": {"Pd 4d": {"electrons_per_atom": 9.5, "centre_eV": -3.51, "lower_mark_eV": -4.9, "upper_mark_eV": -2.2}, "Cu 3d": {"electrons_per_atom": 9.8, "centre_eV": -3.13, "lower_mark_eV": -4.2, "upper_mark_eV": -2.3}, "Al 3p": {"electrons_per_atom": 2.7, "centre_eV": -2.65, "lower_mark_eV": -5.3, "upper_mark_eV": -0.3}}, "states_at_the_fermi_level_per_eV_per_atom": 0.48, "mean_states_per_eV_per_atom_in_ranges_from_the_fermi_level": {"−1.5 to 0 eV": 0.39, "−0.3 to 0 eV": 0.46, "0 to 0.3 eV": 0.44, "0 to 1.5 eV": 0.44}, "shares_at_the_fermi_level_percent": {"Al 3p": 46, "Ca 3d": 15, "Pd 4d": 10, "Cu 3d": 5, "the rest": 24}, "states_at_the_fermi_level_per_eV_per_atom_of_its_element": {"Ca 3d": 0.3, "Pd 4d": 0.19, "Cu 3d": 0.1, "Al 3p": 0.88}}, "ground_state": {"method": "r²SCAN", "program": "our DFT code", "energy_above_hull_meV_per_atom": 53, "magnetic_order": "none"}, "notes_on_the_results": {"notes": ["Within 1.5 eV of the Fermi level the density of states, per eV and atom and averaged over about 0.1 eV, is highest (0.58) at +1.25 eV. Within 1.5 eV of the Fermi level it is lowest (0.28) at −1.30 eV."]}, "run_times": {"this_property": ["Our DFT code, r²SCAN single point with density of states, 2 runs (4 atoms, 10×10×10 k-mesh, 18×18×18 k-mesh for the density of states): 49 to 61 s each on 4 vCPUs (AMD EPYC).", "Of these, the runs added for the analysis of the shells (methods run: r²SCAN) used 3.3 vCPU-minutes.", "Of these, the runs added for the analysis of the Fermi level (methods run: r²SCAN) used 4.1 vCPU-minutes.", "A calculation may also rest on runs that weren't added for it."]}}